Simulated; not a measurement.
{"formula": "Ba2SrB2S6", "space_group": "C2/m", "property": "phonon spectrum", "method": {"name": "harmonic phonons by finite displacements in r²SCAN+rVV10", "program": "The DFT code for the forces and phonopy 4.13 for the interpolation, with our own scripts for the force constants and sums", "known_error": "In our tests of r²SCAN on insulators without moments, the highest optical frequency at Γ, without any longitudinal shift, was typically 1.3% from the measured one (91 crystals) and the entropy at 298 K 1.2% (62), with nine in ten within about 6 and 4%, but one soft polar mode was 30% too low."}, "notes": ["The force constants are from frozen waves at 6 distinct wavevectors, on a superlattice that is at least 13 Å across.", "The LO–TO splitting is from Born charges and ε∞ found by perturbation theory with r²SCAN.", "The optical frequencies at Γ are without the shift of the longitudinal modes.", "The sums over the modes are given whether or not the crystal survives to each temperature, and leave out anharmonicity and thermal expansion.", "An instability between the calculated wavevectors could be missed, as could a weak one to a uniform strain.", "The Debye temperature is that of a Debye spectrum with the same mean frequency, and can lie far from the usual one, which rests on the sound waves.", "The dispersion's lines are in the reciprocal axes of the conventional cell, and run from Γ up to the wave that doubles the primitive cell. A point with * is interpolated, which is least sure for the lowest branches, and can make a real mode imaginary. At ζ = 0 the longitudinal modes have their shift for that direction.", "Wavevectors q are in the reciprocal axes of the conventional cell.", "The remaining notes are on the crystal's structure and ground state.", "The gap in r²SCAN+rVV10 is typically 20 to 30% too narrow, by our tests."], "values": {"has_imaginary_modes": false, "highest_frequency_cm-1": 888, "optical_frequencies_at_gamma_cm-1": [56, 60, 73, 73, 79, 91, 97, 101, 103, 117, 119, 125, 140, 144, 170, 183, 188, 199, 252, 254, 281, 293, 432, 445, 474, 475, 825, 831, 840, 844], "highest_longitudinal_frequency_at_gamma_cm-1": 888, "frequencies_at_zone_boundary_cm-1": {"q = (1/2, 1/2, 0)": [27, 53, 61, 63, 66, 82, 86, 89, 95, 100, 105, 120, 123, 130, 132, 143, 157, 163, 189, 199, 215, 264, 266, 284, 285, 432, 445, 468, 470, 825, 828, 834, 875], "q = (0, 0, 1/2)": [29, 38, 40, 55, 59, 67, 73, 74, 87, 97, 100, 106, 117, 120, 127, 133, 159, 182, 184, 192, 218, 250, 254, 286, 289, 434, 444, 474, 476, 827, 828, 846, 852], "q = (1, 0, 1/2)": [43, 54, 54, 63, 70, 77, 83, 84, 99, 104, 107, 117, 118, 126, 126, 151, 160, 161, 183, 192, 215, 250, 254, 295, 297, 438, 447, 472, 472, 814, 831, 853, 871], "q = (1, 0, 0)": [47, 51, 52, 54, 64, 75, 78, 92, 101, 108, 111, 118, 118, 124, 132, 134, 163, 168, 189, 194, 204, 249, 255, 295, 298, 435, 449, 471, 473, 816, 829, 865, 867], "q = (1/2, 1/2, 1/2)": [53, 57, 57, 64, 65, 79, 83, 87, 93, 97, 102, 121, 127, 129, 137, 146, 163, 171, 173, 195, 218, 265, 267, 282, 288, 433, 444, 468, 469, 827, 832, 845, 852]}, "dispersion_cm-1": {"(ζ, 0, 0)": {"ζ = 0": [0, 0, 0, 56, 60, 73, 73, 79, 91, 100, 103, 105, 117, 119, 125, 140, 170, 183, 183, 199, 200, 252, 254, 281, 293, 432, 445, 475, 475, 825, 831, 844, 888], "ζ = 1/2*": [29, 35, 51, 65, 68, 76, 80, 81, 89, 98, 102, 104, 117, 124, 130, 152, 169, 170, 186, 187, 201, 250, 255, 292, 295, 433, 447, 473, 475, 819, 832, 850, 879], "ζ = 1": [47, 51, 52, 54, 64, 75, 78, 92, 101, 108, 111, 118, 118, 124, 132, 134, 163, 168, 189, 194, 204, 249, 255, 295, 298, 435, 449, 471, 473, 816, 829, 865, 867]}, "(0, ζ, 0)": {"ζ = 0": [0, 0, 0, 56, 66, 73, 79, 85, 91, 97, 101, 103, 117, 119, 140, 144, 157, 170, 183, 188, 215, 252, 254, 281, 293, 432, 445, 474, 475, 825, 840, 844, 875], "ζ = 1/2*": [35, 52, 54, 70, 71, 81, 83, 88, 98, 104, 104, 122, 122, 131, 131, 144, 154, 162, 188, 200, 214, 263, 266, 285, 286, 432, 445, 467, 470, 828, 832, 841, 864], "ζ = 1": [47, 51, 52, 54, 64, 75, 78, 92, 101, 108, 111, 118, 118, 124, 132, 134, 163, 168, 189, 194, 204, 249, 255, 295, 298, 435, 449, 471, 473, 816, 829, 865, 867]}, "(0, 0, ζ)": {"ζ = 0": [0, 0, 0, 56, 60, 73, 73, 79, 91, 100, 103, 107, 119, 125, 129, 140, 148, 170, 183, 199, 222, 252, 254, 281, 293, 433, 445, 475, 475, 825, 831, 844, 851], "ζ = 1/4*": [17, 27, 43, 47, 63, 66, 71, 74, 95, 98, 101, 103, 121, 123, 128, 136, 153, 176, 183, 197, 220, 251, 254, 283, 292, 433, 445, 474, 475, 826, 830, 845, 852], "ζ = 1/2": [29, 38, 40, 55, 59, 67, 73, 74, 87, 97, 100, 106, 117, 120, 127, 133, 159, 182, 184, 192, 218, 250, 254, 286, 289, 434, 444, 474, 476, 827, 828, 846, 852]}}, "density_of_states": {"bin_width_cm-1": 50, "percent_of_modes": [5, 24, 19, 12, 4, 12, 0, 0, 6, 6, 0, 0, 0, 0, 0, 0, 9, 3]}, "mean_frequency_cm-1": 262, "mean_frequency_by_element_cm-1": {"Ba": 75, "Sr": 123, "B": 625, "S": 227}, "debye_temperature_of_the_mean_frequency_K": 503, "widest_gap_cm-1": 338, "branch_groups": [{"branches": 21, "range_cm-1": [0, 225], "kinetic_energy_percent": {"S": 55, "Ba": 29, "Sr": 14}}, {"branches": 2, "range_cm-1": [249, 268], "kinetic_energy_percent": {"S": 91}}, {"branches": 2, "range_cm-1": [281, 299], "kinetic_energy_percent": {"S": 90}}, {"branches": 2, "range_cm-1": [432, 449], "kinetic_energy_percent": {"B": 88, "S": 12}}, {"branches": 2, "range_cm-1": [467, 476], "kinetic_energy_percent": {"S": 99}}, {"branches": 4, "range_cm-1": [814, 888], "kinetic_energy_percent": {"B": 84, "S": 16}}], "zero_point_energy_meV_per_atom": 48.7, "vibrational_free_energy_meV_per_atom": {"50 K": 48, "100 K": 44, "200 K": 25, "298 K": -3, "600 K": -128, "1000 K": -351}, "vibrational_entropy_J_per_K_mol_atoms": {"50 K": 4.6, "100 K": 12.1, "200 K": 23.4, "298 K": 31.3, "600 K": 47.0, "1000 K": 59.3}, "isochoric_heat_capacity_J_per_K_mol_atoms": {"50 K": 7.8, "100 K": 13.7, "200 K": 18.7, "298 K": 21.0, "600 K": 23.6, "1000 K": 24.4}, "isochoric_specific_heat_at_298_K_J_per_g_K": 0.401, "mean_on_site_force_constant_N_per_m": {"Ba": 53, "Sr": 99, "B": 291, "S": 151}, "rms_displacement_along_one_axis_at_298_K_Å": {"Ba": 0.124, "Sr": 0.12, "B": 0.106, "S": 0.13}, "rms_displacement_along_one_axis_at_0_K_Å": {"Ba": 0.044, "Sr": 0.046, "B": 0.062, "S": 0.06}, "rms_displacement_by_axis_at_298_K_Å": {"Ba": {"a": 0.104, "b": 0.132, "c": 0.131}, "Sr": {"a": 0.106, "b": 0.134, "c": 0.121}, "B": {"a": 0.099, "b": 0.106, "c": 0.112}, "S": {"a": 0.118, "b": 0.124, "c": 0.149}}}, "structure": {"cell": {"a": 11.586, "b": 6.607, "c": 8.143, "beta": 118.77}, "sites": [["Ba", "4i", 0.2062, 0, 0.703], ["Sr", "2a", 0, 0, 0], ["B", "4i", 0.4599, 0, 0.2601], ["S", "4i", 0.2818, 0, 0.1521], ["S", "8j", 0.0513, 0.2636, 0.3135]], "relaxed_in": "r²SCAN+rVV10", "starting_structure": "a calculated one from the Alexandria database"}, "ground_state": {"method": "r²SCAN+rVV10", "program": "dft", "energy_above_hull_meV_per_atom": 43, "magnetic_order": "none"}, "notes_on_the_results": {"notes": ["The zone's boundary is listed only where a wave doubles the cell. The softest mode there has 48% of its kinetic energy on Ba, 31% on S and 22% on Sr, and moves the atoms mostly along c. S moves furthest."]}, "run_times": {"this_property": ["r²SCAN+rVV10 single point, 92 runs: from 8 s (11 atoms, 128 k-points) to 23 s (22 atoms, 64 k-points) on 16 vCPUs (AMD EPYC), summing to 24 min.", "r²SCAN DFPT permittivity and Born charges with their ground state (11 atoms, 60 k-points, further k-points of its own for the field's response): 13 s on 16 vCPUs (AMD EPYC).", "phonopy, phonon spectrum and thermal properties from given force constants (11 atoms): 5 s on 4 vCPUs (AMD EPYC).", "phonopy, phonon density of states from given force constants (11 atoms): 3 s on 4 vCPUs (AMD EPYC).", "phonopy, phonon dispersion from given force constants (11 atoms): 2 s on 4 vCPUs (AMD EPYC).", "Together these used 6.6 vCPU-hours."]}}